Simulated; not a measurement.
{"formula": "Ca3AlP3", "space_group": "P-1", "property": "band gap", "method": {"name": "HSE06, without phonons or spin–orbit coupling, but for the values that name the coupling", "program": "dft", "known_error": "In our tests on 150 semiconductors to which it gave 1 to 4 eV, HSE06 missed the measured gap by 0.3 eV on average, and was up to about 1 eV too narrow in ionic ones."}, "notes": ["HSE06's band edges were sought on its k-mesh, at points where the ground state's bands lie at or near their edges, and where its own levels pointed to a narrower gap. So a place that symmetry doesn't fix is usually taken from those bands, and is only rough.", "Coordinates of k are in the reciprocal axes of the conventional cell."], "caution": "The crystal's structure or ground state is in some doubt; see the notes after the results.", "structure": {"cell": {"a": 7.062, "b": 7.039, "c": 7.772, "alpha": 65.19, "beta": 89.41, "gamma": 85.69}, "sites": [["Ca", "2i", 0.0368, 0.2877, 0.4223], ["Ca", "2i", 0.1479, 0.2402, 0.9883], ["Ca", "2i", 0.4513, 0.7376, 0.726], ["Al", "2i", 0.363, 0.674, 0.3238], ["P", "2i", 0.2366, 0.6013, 0.0775], ["P", "2i", 0.2524, 0.9749, 0.3604], ["P", "2i", 0.2967, 0.3965, 0.6304]], "relaxed_in": "r²SCAN+rVV10", "starting_structure": "a calculated one from the Open Quantum Materials Database"}, "values": {"band_gap_eV": 2.35, "gap_type": "indirect", "valence_top_at": "Γ", "conduction_bottom_at": "near k = (0.37, 0.36, 0.63)", "least_direct_gap_eV": 2.55, "least_direct_gap_at": "Γ", "band_gap_with_spin_orbit_eV": 2.34}, "ground_state": {"method": "r²SCAN+rVV10", "program": "dft", "energy_above_hull_meV_per_atom": 108, "band_gap_eV": 1.93, "magnetic_order": "none"}, "notes_on_the_results": {"notes": ["The gap with spin–orbit coupling is HSE06's, less the 0.01 eV that the coupling takes from the gap in r²SCAN on this structure.", "The remaining notes are on the crystal's structure and ground state.", "The crystal lies 108 meV per atom above another structure of this formula, one built by analogy with a form of Ca₃InP₃, in space group Pnma."]}, "run_times": {"this_property": ["HSE06 single point with band energies (14 atoms, 36 k-points, bands at 10 k-points): 27 s on 16 vCPUs (Intel Xeon).", "r²SCAN single point (14 atoms, 36 k-points): 12 s on 4 vCPUs (Intel Xeon).", "r²SCAN single point (14 atoms, 120 k-points): 10 s on 16 vCPUs (Intel Xeon).", "r²SCAN single point with band energies, 3 runs (14 atoms, 36 k-points): from 8 s (bands at 30 k-points) to 14 s (bands at 113 k-points) on 16 vCPUs (Intel Xeon), summing to 35 s.", "r²SCAN+SOC single point with band energies (14 atoms, 36 k-points, with a search for the band edges over many further k-points): 25 s on 16 vCPUs (Intel Xeon).", "Together these used 27 vCPU-minutes.", "Of these, the runs added for a study of the band edges with spin–orbit coupling (methods run: r²SCAN, r²SCAN+SOC) used 19 vCPU-minutes.", "A calculation may also rest on runs that weren't added for it."]}}